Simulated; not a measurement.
{"formula": "Cs2CaMgP2", "space_group": "P-4m2", "property": "relaxed structure and formation energy", "method": {"name": "r²SCAN+rVV10", "program": "dft"}, "notes": ["A learned potential took the relaxation's first steps, and DFT finished it. No distortion of lower symmetry was looked for, except any that an order of spins or orbitals brings, so the crystal may be unstable against one.", "The hull is built from a list of measured and predicted phases of these elements, in the same method. Most of those were relaxed by a learned potential and then loosely by DFT, which in a few left the potential's cell as it was.", "The formation energy is relative to bcc Cs, fcc Ca, hcp Mg and black P (measured enthalpies usually start from red P or else from white P, which lies higher).", "Our list of phases has no other structure of this formula, so none was compared.", "The gap in r²SCAN+rVV10 is typically 20 to 30% too narrow, by our tests."], "caution": "Some of these results are doubtful; see the notes after them.", "structure": {"cell": {"a": 4.774, "c": 8.196}, "sites": [["Cs", "2g", 0, 0.5, 0.3677], ["Ca", "1a", 0, 0, 0], ["Mg", "1b", 0.5, 0.5, 0], ["P", "2g", 0, 0.5, 0.8268]], "relaxed_in": "r²SCAN+rVV10", "before_relaxation": {"source": "a calculated one from the Open Quantum Materials Database", "space_group": "P-4m2", "cell": {"a": 4.724, "c": 11.752}, "sites": [["Cs", "2g", 0, 0.5, 0.2639], ["Ca", "1a", 0, 0, 0], ["Mg", "1b", 0.5, 0.5, 0], ["P", "2g", 0, 0.5, 0.8752]]}}, "values": {"formation_energy_eV_per_atom": -0.89, "energy_above_hull_meV_per_atom": 22, "cohesive_energy_eV_per_atom": 3.0, "band_gap_eV": 1.75, "gap_is_direct": false, "least_direct_gap_eV": 1.89, "density_g_per_cm3": 3.49, "volume_Å3_per_atom": 31.13, "magnetic_order": "none", "dimensions_of_bonding": 3, "is_polar": false, "nearest_neighbours_Å": {"Ca–P": 2.78, "Mg–P": 2.78, "Cs–P": 3.73}, "neighbours": {"Cs": "5 P (4 at 3.73 and 1 at 3.76 Å) [distorted CsP₅ square pyramid; 1 more P at 4.43 Å]", "Ca": "4 P at 2.78 Å [CaP₄ tetrahedron, angles 105 to 119°]", "Mg": "4 P at 2.78 Å [MgP₄ tetrahedron, angles 105 to 119°]", "P": "2 Ca at 2.78 Å, 2 Mg at 2.78 Å and 5 Cs (4 at 3.73 and 1 at 3.76 Å)"}, "shortest_distances_of_other_pairs_Å": {"Ca–Mg": 3.38, "Cs–Ca": 3.84, "Cs–Mg": 3.84}, "lowest_mixture_of_other_formulas": [{"formula": "CsCaP", "space_group": "P4/nmm", "share_of_atoms": 0.5, "formation_energy_eV_per_atom": -1.009, "structure_is_from": "OQMD"}, {"formula": "CsMgP", "space_group": "P4/nmm", "share_of_atoms": 0.5, "formation_energy_eV_per_atom": -0.815, "structure_is_by_analogy": true}], "energy_above_that_mixture_meV_per_atom": 22}, "notes_on_the_results": {"notes": ["The crystal's relaxation moved far from the starting structure.", "Through its 4 P, Ca shares edges with 4 Mg, and corners with 4 Ca (Ca–P–Ca 119°). Through its 4 P, Mg shares edges with 4 Ca, and corners with 4 Mg (Mg–P–Mg 119°). That count leaves out Cs.", "The crystal's strongest bonds, judged by their lengths, formed layers before its relaxation, and now form a three-dimensional network. A bond that joins them, Cs–P, has shortened from 7.18 to 3.76 Å.", "No moments survive from a start with parallel spins.", "The band gap is indirect, from a point near k = (0.38, 0, 0) to Γ. The least direct gap lies at Γ. Here k is in the reciprocal axes of the conventional cell."], "on_the_method": {"known_error": "On compounds with a large volume per atom in our tests, it missed measured formation enthalpies by 0.06 eV per atom and volumes by 1.7% on average. Its competing phases and elements may have used any of our builds. Put on one zero, their energies agreed within 0.13 meV per atom in nine of ten, but about one magnetic run in fifty ended in another state."}}, "run_times": {"relaxation_and_ground_state": ["The learned potential PET-MAD, first guess at the structure, which DFT may not use (6 atoms): 19 s on 4 vCPUs (AMD EPYC).", "r²SCAN+rVV10 single point, 2 runs (6 atoms): 9 s (32 k-points, spin-polarised) and 13 s (192 k-points) on 4 vCPUs (Intel Xeon).", "r²SCAN+rVV10 relaxation, 2 runs (6 atoms): 14 s (100 k-points, 3 steps) and 34 s (72 k-points, 11 steps) on 4 vCPUs (Intel Xeon).", "r²SCAN+rVV10 single point with band energies, 3 runs (6 atoms, 75 k-points): from 9 s (bands at 10 k-points) to 15 s (bands at 59 k-points) on 4 vCPUs (Intel Xeon), summing to 37 s.", "Together these used 8.4 vCPU-minutes."]}}